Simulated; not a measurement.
{"formula": "Rb2Hg(SeO3)2", "space_group": "R-3m", "property": "lattice thermal conductivity", "of": {"temperature_K": 300}, "method": {"name": "the phonons' Boltzmann equation with three-phonon, four-phonon and isotope scattering, and wave-like tunnelling between branches, on forces from r²SCAN", "program": "The DFT code, phono3py 4.13 and FourPhonon 1.3, with our own scripts for the force constants", "known_error": "In our tests near 300 K, some in PBEsol, crystals that were too anharmonic for this method or had imaginary modes came out at 0.3 to 4 times the measured value."}, "notes": ["The crystal is taken as perfectly ordered, and any mixing of its elements on one kind of site, as in a solid solution, would usually lower the conductivity, and greatly if their masses differ widely.", "Wavevectors q are in the reciprocal axes of the conventional cell.", "The values leave out spin–orbit coupling.", "The remaining notes are on the crystal's structure and ground state.", "The gap in r²SCAN is typically 20 to 30% too narrow, by our tests."], "caution": "Some of these results are doubtful; see the notes after them.", "values": {"conductivity_W_per_m_K": null}, "structure": {"cell": {"a": 5.799, "c": 19.912}, "sites": [["Rb", "6c", 0, 0, 0.1975], ["Hg", "3a", 0, 0, 0], ["Se", "6c", 0, 0, 0.3764], ["O", "18h", 0.1532, 0.8468, 0.587]], "relaxed_in": "r²SCAN", "starting_structure": "a calculated one, made by putting other elements into a structure from the Materials Project or the Crystallography Open Database and relaxing it with the learned potential PET-OMat"}, "ground_state": {"method": "r²SCAN", "program": "dft", "energy_above_hull_meV_per_atom": 10, "magnetic_order": "none"}, "notes_on_the_results": {"notes": ["The conductivity isn't settled, since at 300 K the calculated widths of its phonons are on average 11.1% of their frequencies, and we trust this perturbation theory only up to 8%. Without four-phonon scattering, whose calculated rates are unsure once they are so high, the mean width would be 5.0%. The fitted force constants give no imaginary phonon.", "The solution itself came to 1.03 W/(m K), as a mean over directions. That and the figures below may be far off, and count as no values. In our tests, crystals that were too anharmonic mostly came out at 0.4 to 0.9 times their measured conductivities, but CuI at 4 times. The force constants were fitted to the forces in 92 randomly displaced supercells, with Born charges found by perturbation theory with r²SCAN.", "By direction, the solution came to 1.19 W/(m K) in the plane of a and b, and 0.72 along c.", "The heat capacity is 1.95 MJ/(m³ K). In displacements as large as classical thermal motion's, the cubic forces are 18% of the harmonic ones. The strongest bonds set that figure, which says little of a loosely held atom. Over all the modes, most of which carry little heat, the phonons' widths are on average 11.1% of their frequencies, and would be 5.0% without four-phonon scattering. Four-phonon collisions make 22% of the scattering of those that carry the heat.", "Half of the heat is carried by phonons below 38 cm⁻¹, and nine tenths below 179, in a spectrum that reaches 807 and whose widest gap runs from 477 to 684. Half is carried by free paths of over 5.8 nm, in modes that hold 1.5% of the heat capacity. Half is carried by phonons that are faster than 1.8 km/s, and half by those that live longer than 3.0 ps. These medians follow whichever modes still carry the heat, so more scattering can raise them.", "By frequency, in steps of 50 cm⁻¹ from zero, the shares of the heat are 65, 18, 5, 5, 1, 0, 1, 0 and 1%, with 4% above 450. By branch, counted from the lowest at each wavevector, the first 6 carry 21, 24, 23, 4, 2 and 2%, and the other 27 together 23%.", "These are the 8 modes with the largest shares of the heat on this mesh of 729 wavevectors, each with its number of equivalent wavevectors, its frequency, speed and lifetime, and their joint share: branch 3 at q = (1/9, 0, 0), ×6, 29 cm⁻¹, 3.9 km/s, 8.4 ps, 6.2%; branch 3 at q = (1/9, 0, 1/3), ×6, 32 cm⁻¹, 3.5 km/s, 7.4 ps, 3.5%; branch 3 at q = (0, 0, 1/3), ×2, 19 cm⁻¹, 3.3 km/s, 25 ps, 3.3%; branch 2 at q = (0, 1/9, 1/3), ×6, 18 cm⁻¹, 2.1 km/s, 19 ps, 3.2%; branch 3 at q = (0, 1/9, 1/3), ×6, 32 cm⁻¹, 3.6 km/s, 4.8 ps, 2.4%; branch 1 at q = (1/9, 0, 0), ×6, 11 cm⁻¹, 1.5 km/s, 21 ps, 2.4%; branch 2 at q = (1/9, 0, 1/3), ×6, 18 cm⁻¹, 2.1 km/s, 12 ps, 2.0%; branch 2 at q = (1/9, 0, 0), ×6, 13 cm⁻¹, 1.8 km/s, 13 ps, 2.0%. The modes nearest Γ also stand for the longer waves that the mesh misses, so their shares, and those of the lowest frequencies, depend on the mesh. The four-phonon rates are sampled at random, so the lifetime and share of a mode that is scattered mostly that way can be far off.", "It would be 26% higher without four-phonon scattering, the same with one isotope of each element, and the same by relaxation times. Tunnelling between modes gives 31% of it, or 0.32 W/(m K), which is left out of the shares of the heat above. Our own correction for the longest sound waves, which phono3py's mesh samples poorly, gives 8% of the conductivity. In grains of 100 nm, whose walls scatter every phonon, it is 0.95 W/(m K), or 92% as much. That includes 0.32 W/(m K) of tunnelling, which was calculated again with the walls' scattering added to the modes' widths. Of the heat in those grains, tunnelling aside, half is carried below 42 cm⁻¹ and nine tenths below 196, and the lowest three branches carry 65%. With tunnelling, the conductivity within such a grain is 1.11 W/(m K) along a, 1.11 along b and 0.62 along c. Tunnelling isn't calculated again for the mean values without four-phonon scattering and with one isotope of each element, but is held at 0.32 W/(m K).", "By the fitted force constants, the lowest optical mode at Γ is 65 cm⁻¹, moving the atoms mostly perpendicular to c, with 58% of its kinetic energy on Rb and 41% on Hg; and the lowest mode of the waves that double the cell, at q = (0, 0, 3/2), is 33 cm⁻¹, moving the atoms mostly perpendicular to c, with 60% of its kinetic energy on Hg, 23% on Se and 15% on O. Under 40 cm⁻¹ the fit can be off by tens of cm⁻¹, and can hide a weak instability. A mode can be low because its atoms are heavy, so these shares needn't show which atom is held most loosely.", "At 300 K its phonons are strongly damped. Heat then also shifts their frequencies, which is left out, and can change the value by a third or more.", "A separate calculation of its harmonic spectrum, by frozen waves, found no imaginary mode at its own wavevectors."]}, "run_times": {"this_property": ["Drawing of randomly displaced supercells: 2 s on 4 vCPUs (AMD EPYC).", "r²SCAN single point, 42 runs: from 16 s (55 atoms, 4 k-points) to 37 s (33 atoms, 12 k-points) on 4 vCPUs (Intel Xeon), summing to 19 min.", "r²SCAN single point, 54 runs: from 6 s (55 atoms, 6 k-points) to 26 s (55 atoms, 2×2×2 k-mesh) on 16 vCPUs, summing to 12 min.", "r²SCAN DFPT permittivity and Born charges with their ground state (11 atoms, 108 k-points, further k-points of its own for the field's response): 9 s on 16 vCPUs (AMD EPYC).", "phono3py and FourPhonon, phonon Boltzmann transport with three-phonon scattering and randomly sampled four-phonon processes, after a fit of force constants to given forces (11 atoms, 729 three-phonon q-points): 3.4 min on 16 vCPUs (AMD EPYC).", "Together these used 5.3 vCPU-hours."]}}